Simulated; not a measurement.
{"formula": "CsSrScBr6", "space_group": "P-31c", "property": "effective masses", "method": {"name": "r²SCAN+rVV10 without spin–orbit coupling or phonons, as the bare bands' conductivity masses, averaged over each edge's carriers at 300 K", "program": "The DFT code and BoltzTraP2 26.3.1"}, "notes": ["A carrier's mass is the harmonic mean over directions.", "The distance to the next band is the least at one k-point, among the states within 0.1 eV of the edge.", "A density-of-states mass gives the effective density of states at 300 K, and can lie under the conductivity mass where a band isn't parabolic.", "The remaining notes are on the crystal's structure and ground state.", "The gap of a halide in r²SCAN+rVV10 is typically 25 to 35% too narrow, by our tests."], "caution": "Some of these results are doubtful; see the notes after them.", "values": {"electron_mass_mₑ": 32, "electron_masses_by_direction_mₑ": {"in the ab plane": 31, "along c": 36}, "electron_density_of_states_mass_mₑ": 22, "effective_density_of_conduction_states_at_300_K_per_cm3": 2.5e+21, "conduction_bottom_at": "M", "distance_to_the_next_conduction_band_eV": 0.0, "hole_mass_mₑ": 19, "hole_masses_by_direction_mₑ": {"in the ab plane": 18, "along c": 21}, "hole_density_of_states_mass_mₑ": 18, "effective_density_of_valence_states_at_300_K_per_cm3": 2e+21, "valence_top_at": "M", "distance_to_the_next_valence_band_eV": 0.0}, "structure": {"cell": {"a": 7.49, "c": 14.992}, "sites": [["Cs", "2b", 0, 0, 0], ["Sr", "2c", "1/3", "2/3", 0.25], ["Sc", "2d", "2/3", "1/3", 0.25], ["Br", "12i", 0.037, 0.3922, 0.6447]], "relaxed_in": "r²SCAN+rVV10", "starting_structure": "a calculated one from the Alexandria database"}, "ground_state": {"method": "r²SCAN+rVV10", "program": "dft", "energy_above_hull_meV_per_atom": 70, "magnetic_order": "none"}, "notes_on_the_results": {"notes": ["With spin–orbit coupling the valence top is at Γ, so the holes' masses may differ from these.", "A check of the slopes at some points suggests that the interpolation makes the holes about 12% too heavy."], "on_the_method": {"known_error": "We have no test on bands as narrow as its electrons' and holes', whose masses depend strongly on the functional, and whose real carriers often hop as small polarons."}}, "run_times": {"this_property": ["r²SCAN+rVV10 single point with band energies, 5 runs (18 atoms, 18 k-points): from 11 s (bands at 77 k-points) to 90 s (bands at 320 k-points) on 16 vCPUs, summing to 3.5 min.", "r²SCAN+rVV10 single point with band energies (18 atoms, 18 k-points, bands at 1 k-point): 16 s on 4 vCPUs (Intel Xeon).", "BoltzTraP2, band interpolation and Boltzmann transport (18 atoms, 20 bands, 147 irreducible k-points): 5 s on 4 vCPUs (AMD EPYC).", "Together these used 58 vCPU-minutes."]}}